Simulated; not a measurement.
{"formula": "PbAlO(BO3)", "space_group": "Pnma", "property": "the elastic constants, and the bulk, shear and Young's moduli", "method": {"name": "small strains, starting from the crystal as relaxed in r²SCAN+rVV10", "program": "our DFT code", "run_in": "r²SCAN+rVV10", "as_run": ["Our DFT code strained the relaxed crystal, in r²SCAN+rVV10."], "by_quantity": ["bulk modulus: r²SCAN+rVV10, Hill's mean"], "in_general": "The cell is strained slightly along each independent direction, its atoms are relaxed, and the elastic constants are read from the stresses, in the ground state's own method and magnetic order. The moduli are Hill's means for a dense polycrystal at 0 K. They say how a perfect crystal gives at first, and nothing of when it yields or breaks. Our DFT code, VASP or ABINIT gives the forces and stresses, and our own scripts fit the constants to them. Outside our DFT code they also relax the atoms, and they correct VASP's stress for its cutoff."}, "notes": ["Our DFT code strained the relaxed crystal, in r²SCAN+rVV10."], "caution": "Some of these results are doubtful; see the notes after them.", "structure": {"cell": {"a": 6.913, "b": 5.727, "c": 8.059}, "sites": [["Pb", "4c", 0.0596, 0.25, 0.3625], ["Al", "4a", 0, 0, 0], ["B", "4c", 0.2715, 0.25, 0.7577], ["O", "4c", 0.1663, 0.25, 0.9027], ["O", "4c", 0.3985, 0.25, 0.3897], ["O", "8d", 0.1733, 0.5427, 0.1846]], "relaxed_in": "r²SCAN+rVV10", "starting_structure": "a measured one from the Crystallography Open Database"}, "values": {"bulk_modulus_in_GPa": 93, "shear_modulus_in_GPa": 56, "Young's_modulus_in_GPa": 139}, "notes_on_the_results": {"notes": ["Elastic constants in GPa (atoms relaxed under strains of about 1%, x along a and y in the plane of a and b): C₁₁ = 95.4, C₁₂ = 40.4, C₁₃ = 92.6, C₂₂ = 249, C₂₃ = 76.0, C₃₃ = 162, C₄₄ = 98.0, C₅₅ = 82.0, C₆₆ = 63.4.", "A polycrystal, by Hill's mean: bulk modulus 93.2 GPa, shear modulus 55.8 GPa, Young's modulus 139 GPa, Poisson's ratio 0.25. The crystal is so anisotropic that the mean is only a rough guide, since Reuss's and Voigt's bounds put the shear modulus between 43.0 and 68.6 GPa."]}, "run_times": {"this_calculation": ["Our DFT code, r²SCAN+rVV10 relaxation in a fixed cell for the elastic constants, 7 runs (28 atoms, 72 k-points): from 13 s (4 steps) to 54 s (5 steps) on 16 vCPUs, summing to 3.1 min."]}}